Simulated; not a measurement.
{"formula": "Cs6Ni5F16", "space_group": "Cmce", "property": "altermagnetism and spin splitting", "method": {"name": "r²SCAN+U (U = 2.4 eV on Ni)", "program": "dft", "known_error": "Its classing of a given order agreed with a second analysis for all 137 antiferromagnets in our tests, and r²SCAN overstated the largest splitting by 40% in the one metal that we set against photoemission (Yang et al., arXiv:2405.12575)."}, "notes": ["These values belong to the calculated collinear order, which may well not be the real one, and another order would have others.", "The remaining notes are on the crystal's structure and ground state.", "In our tests on five chlorides and bromides, the gap in r²SCAN with a U was up to 1.5 eV too narrow. We have tested no fluoride, whose gap may be several eV too narrow.", "r²SCAN+U can choose the wrong magnetic order, or give one to a crystal that really has none."], "caution": "Some of these results are doubtful; see the notes after them.", "structure": {"cell": {"a": 6.186, "b": 14.548, "c": 21.438}, "sites": [["Cs", "8f", 0, 0.0753, 0.322], ["Cs", "8f", 0, 0.1273, 0.8366], ["Cs", "8f", 0, 0.1473, 0.5202], ["Ni", "4a", 0, 0, 0], ["Ni", "8f", 0, 0.1206, 0.0915], ["Ni", "8f", 0, 0.2379, 0.1886], ["F", "8e", 0.25, 0.2339, 0.25], ["F", "8f", 0, 0.0955, 0.1832], ["F", "8f", 0, 0.129, 0.6843], ["F", "8f", 0, 0.139, 0.998], ["F", "16g", 0.2121, 0.2184, 0.1146], ["F", "16g", 0.2147, 0.0204, 0.0687]], "relaxed_in": "r²SCAN+U (U = 2.4 eV on Ni)", "starting_structure": "a calculated one from the Materials Cloud three-dimensional crystals database, as copied in the data set Massive Atomic Diversity"}, "values": {"is_altermagnet": true, "largest_spin_moment_within_a_sphere_μB": 1.73, "wave_type": "d", "mean_splitting_in_the_top_1_eV_of_filled_states_eV": 0.001, "mean_splitting_in_the_bottom_1_eV_of_empty_states_eV": 0.0, "largest_splitting_in_those_filled_states_eV": 0.009, "is_clearly_below_other_sorts_of_order": false, "best_other_order_less_best_altermagnet_meV_per_magnetic_atom": 0.0}, "ground_state": {"method": "r²SCAN+U", "program": "dft", "energy_above_hull_meV_per_atom": 3, "magnetic_order": "antiferromagnetic"}, "notes_on_the_results": {"notes": ["In the calculated order, spins are parallel out to 2.69 Å, and opposed in all of the Ni3–Ni3 pairs at 4.06 Å and in none of the Ni2–Ni2 pairs at 5.27 Å. An element's sites are numbered as they come in the structure. The real crystal's pattern can be another.", "It is an altermagnet, of d-wave type. No translation or inversion takes one spin's atoms to the other's, but a twofold rotation does. So the two spins' bands are split, with a sign that changes across two surfaces through Γ. Of the orders that were searched, the best that isn't an altermagnet lies within 0.5 meV per Ni of it, which is too close to rank. That compares the best order of each sort on the structure and k-points of the search's rougher runs, and so leaves out what each gains by relaxing. An order that alternates from cell to cell is no altermagnet. For each of the 5 distinct ways to double the cell, the one that is most like this order was also run, with no atom moved from this order's own relaxed structure. The lowest of those, which alternates across the (010) planes, lies within 0.5 meV per Ni of it, which is too close to rank. The energy that is given for the best other order counts the lowest of the doubled cells too.", "The splittings leave out spin–orbit coupling, and are between each band and the same band of the other spin at its k-point. A mean splitting is over a mesh of 251 k-points that is skewed to keep off the planes where symmetry allows no splitting. The largest splitting found in the top 1 eV of the filled states is 0.009 eV, between −0.76 and −0.75 eV from the valence top, at a point near k = (0.34, 0.53, 0.25). Bands are paired in order of energy, which understates a splitting where they cross. Here k is in the reciprocal axes of the conventional cell."]}, "run_times": {"this_property": ["r²SCAN+U single point with band energies, 2 runs (54 atoms, 40 k-points, spin-polarised): 93 s (bands at 62 k-points) and 3.3 min (bands at 63 k-points) on 16 vCPUs.", "r²SCAN+U single point, 6 runs (spin-polarised): from 88 s to 6.7 min (both of those: 108 atoms, 24 k-points) on 16 vCPUs, summing to 25 min.", "Together these used 7.9 vCPU-hours."]}}